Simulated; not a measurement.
{"formula": "NiCuAl", "space_group": "P6_3/mmc", "property": "plasma frequency and Fermi velocity", "method": {"name": "r²SCAN", "program": "The DFT code and BoltzTraP2 26.3.1", "known_error": "In our tests on 28 metals, its plasma frequencies missed the measured ones by 13% in the median and were mostly too high, most of all in the magnets Fe and FeSn, at 1.7 and 2.6 times the measured."}, "notes": ["BoltzTraP2 interpolated the bands from 210 irreducible k-points. The sums over the Fermi surface are at 300 K, without spin–orbit coupling. The plasma frequency is Drude's, unscreened. All electrons are taken to have one mean free path λ, which isn't calculated. Correlations that make electrons heavier are left out."], "structure": {"cell": {"a": 4.062, "c": 4.964}, "sites": [["Ni", "2c", "1/3", "2/3", 0.25], ["Cu", "2a", 0, 0, 0], ["Al", "2d", "1/3", "2/3", 0.75]], "relaxed_in": "r²SCAN", "starting_structure": "a calculated one from the Alexandria database"}, "values": {"plasma_frequency_eV": 6.98, "rms_fermi_velocity_1e5_m_per_s": 7.42, "resistivity_times_mean_free_path_1e-16_ohm_m2": 7.7, "lowest_plasma_frequency_eV": 6.84, "highest_plasma_frequency_eV": 7.06, "resistivity_times_mean_free_path_along_best_axis_1e-16_ohm_m2": 7.56, "resistivity_times_mean_free_path_along_worst_axis_1e-16_ohm_m2": 7.99}, "ground_state": {"method": "r²SCAN", "program": "dft", "energy_above_hull_meV_per_atom": 93, "magnetic_order": "none"}, "notes_on_the_results": {"notes": ["The plasma frequency is 7.06 eV in the ab plane and 6.84 along c, with a root mean square of 6.98. On their own k-mesh, these sums have 0.40 states per eV and atom at the Fermi level.", "The resistivity times λ is 7.56 × 10⁻¹⁶ Ω m² in the ab plane and 7.99 along c, with a harmonic mean of 7.70.", "The remaining notes are on the crystal's structure and ground state.", "Another structure of this formula, one from Alexandria in space group Cmcm, lies 56 meV per atom below the crystal."]}, "run_times": {"this_property": ["r²SCAN single point with band energies, 3 runs (6 atoms, 800 k-points): from 12 s (bands at 210 k-points) to 21 s (bands at 320 k-points) on 4 vCPUs (Intel Xeon), summing to 47 s.", "BoltzTraP2, band interpolation and Boltzmann transport, 2 runs (6 atoms, 4 bands): 6 s (114 irreducible k-points) and 7 s (210 irreducible k-points) on 4 vCPUs (AMD EPYC).", "Together these used 4.0 vCPU-minutes."]}}